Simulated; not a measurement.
{"formula": "CaMgPt2Si2", "space_group": "P-3m1", "property": "band gap", "method": {"name": "HSE06, without phonons or spin–orbit coupling", "program": "dft", "known_error": "In our tests HSE06 closed several narrow gaps, of up to 0.3 eV, and an optical one of 0.75 eV. A zero can also be false where the real crystal has a lower symmetry."}, "structure": {"cell": {"a": 4.205, "c": 7.078}, "sites": [["Ca", "1a", 0, 0, 0], ["Mg", "1b", 0, 0, 0.5], ["Pt", "2d", "1/3", "2/3", 0.3065], ["Si", "2d", "1/3", "2/3", 0.7008]], "relaxed_in": "r²SCAN", "starting_structure": "a calculated one from the Alexandria database"}, "values": {"band_gap_eV": 0.0, "band_gap_with_spin_orbit_eV": null}, "ground_state": {"method": "r²SCAN", "program": "dft", "energy_above_hull_meV_per_atom": 26, "band_gap_eV": 0.0, "band_gap_with_spin_orbit_eV": 0.0, "magnetic_order": "none"}, "notes_on_the_results": {"notes": ["HSE06 with spin–orbit coupling wasn't run, since so plain a metal would have no gap with it either."]}, "run_times": {"this_property": ["HSE06 single point with band energies (6 atoms, 196 k-points, bands at 6 k-points): 55 s on 16 vCPUs (AMD EPYC)."]}}